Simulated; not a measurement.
{"formula": "GdAl0.75Ga0.25O3", "space_group": "Pnma", "property": "random alloy", "of": {"alloy": "GdAl1-xGaxO3", "x": 0.25}, "method": {"name": "r²SCAN on a special quasirandom cell of 80 atoms, at 0 K and without the entropy of mixing; the gap is HSE06's without spin–orbit coupling, from that cell's highest filled level to its lowest empty one", "program": "The DFT code, and icet 4.0 for the arrangement"}, "notes": ["The gap is that of one small arrangement, whose outermost levels may lie on a few atoms, so it can differ in a larger cell.", "In our tests two codes' mixing energies differed by up to 1.3 meV per atom, which here would be 0.03 eV in the interaction parameter.", "r²SCAN can choose the wrong magnetic order for an end member, or give one to a crystal that really has none.", "The cell holds only 4 Ga atoms, so it is a rough stand-in for a random alloy.", "The distances are means over each shared site's 6 nearest atoms.", "Our list of phases has no other structure of this formula, so none was compared."], "structure": {"cell": {"a": 5.368, "b": 7.49, "c": 5.268}, "sites": [["Gd", "4c", 0.0462, 0.25, 0.4893], [{"Al": 0.75, "Ga": 0.25}, "4a", 0, 0, 0], ["O", "4c", 0.4812, 0.25, 0.5801], ["O", "8d", 0.2103, 0.5425, 0.7106]], "relaxed_in": "r²SCAN", "starting_structure": "one between the relaxed GdAlO3 and GdGaO3, both begun in the structure of GdAlO3, which is a measured one from the Crystallography Open Database"}, "values": {"band_gap_eV": 7.06, "mixing_energy_meV_per_atom": 5.2, "interaction_parameter_eV_per_shared_site": 0.138, "formation_energy_eV_per_atom": -3.414, "net_spin_moment_μB_per_atom": 0.0, "mean_sizes_of_spin_moments_in_atomic_spheres_μB": {"Gd": 6.86}, "density_g_per_cm3": 7.62, "volume_Å3_per_atom": 10.59, "volume_above_vegards_law_percent": 0.1, "mean_nearest_neighbour_distances_Å": {"Al–O": 1.91, "Ga–O": 1.97}}, "ground_state": {"method": "r²SCAN", "program": "dft", "energy_above_hull_meV_per_atom": 11}, "notes_on_the_results": {"notes": ["Among measured and predicted phases the hull is of GdAlO3 (Pnma), Gd3Ga5O12 (Ia-3d) and Gd3GaO6 (Cmc2_1), and lies 6 meV per atom below the end members in this structure, from which the mixing energy is taken.", "The cell's spins were started in the antiferromagnetic order that was found for GdAlO3. No other start was tried, so a lower state may exist, and a real alloy's spins may be disordered. The mixing energy is taken from each end member's own lowest state, which for GdGaO3 is antiferromagnetic.", "The structure is the supercell's average, in GdAlO3's symmetry, and the atoms lie up to 0.07 Å from its sites. A learned potential took the relaxation's first steps, and DFT finished it.", "The formation energy is relative to ferromagnetic hcp Gd, fcc Al, α-Ga and O₂ molecules."], "on_the_method": {"known_error": "In our tests on 19 crystals other than halides to which it gave over 6 eV, HSE06 missed the measured gap, mostly an edge of absorption, by 0.65 eV on average, and was usually too narrow."}}, "run_times": {"this_property": ["r²SCAN single point, 23 runs (20 atoms, spin-polarised): from 13 s (54 k-points, light settings) to 69 s (200 k-points) on 4 vCPUs, summing to 8.6 min.", "r²SCAN single point, 22 runs (spin-polarised): from 7 s (40 atoms, 3×3×3 k-mesh, light settings) to 3.8 min (80 atoms, 48 k-points) on 16 vCPUs (AMD EPYC), summing to 9.1 min.", "r²SCAN relaxation, 4 runs (spin-polarised): from 8 s (20 atoms, 54 k-points, 6 steps) to 3.6 min (80 atoms, 3×3×3 k-mesh, 5 steps) on 16 vCPUs (AMD EPYC), summing to 4.2 min.", "r²SCAN single point with band energies, 5 runs (spin-polarised): from 32 s (20 atoms, 200 k-points, bands at 81 k-points) to 5.7 min (80 atoms, 48 k-points, bands at 37 k-points) on 16 vCPUs (AMD EPYC), summing to 12 min.", "r²SCAN single point with band energies, 2 runs (20 atoms, 200 k-points, spin-polarised): 1.7 min (bands at 22 k-points) and 2.5 min (bands at 18 k-points) on 4 vCPUs (Intel Xeon Platinum 8488C).", "The learned potential PET-OMat, first guess at the structure, which DFT may not use (20 atoms): 8 s on 4 vCPUs (Intel Xeon).", "The learned potential PET-OMat, relaxations of the shaken end members, with the choice of their supercell (80 atoms): 21 s on 4 vCPUs (Intel Xeon).", "icet and the learned potential PET-OMat, search for a special quasirandom structure, and its relaxation to start DFT from (80 atoms): 27 s on 4 vCPUs (Intel Xeon).", "HSE06 single point with band energies (80 atoms, 8 k-points, bands at 1 k-point, spin-polarised): 4.0 min on 32 vCPUs (AMD EPYC).", "Together these used 9.9 vCPU-hours.", "Its runs, timed or not, include those on its pure end members."]}}